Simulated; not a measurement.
{"formula": "MgAg5Zn6", "space_group": "Immm", "property": "plasma frequency and Fermi velocity", "method": {"name": "r²SCAN", "program": "The DFT code and BoltzTraP2 26.3.1", "known_error": "In our tests on 28 metals, its plasma frequencies missed the measured ones by 13% in the median and were mostly too high, most of all in the magnets Fe and FeSn, at 1.7 and 2.6 times the measured."}, "notes": ["BoltzTraP2 interpolated the bands from 9024 irreducible k-points. The sums over the Fermi surface are at 300 K, without spin–orbit coupling. The plasma frequency is Drude's, unscreened. All electrons are taken to have one mean free path λ, which isn't calculated. Correlations that make electrons heavier are left out."], "structure": {"cell": {"a": 4.213, "b": 7.111, "c": 12.585}, "sites": [["Mg", "2a", 0, 0, 0], ["Ag", "2d", 0.5, 0, 0.5], ["Ag", "4i", 0, 0, 0.3286], ["Ag", "4j", 0.5, 0, 0.1595], ["Zn", "4h", 0, 0.2368, 0.5], ["Zn", "8l", 0, 0.2575, 0.1695]], "relaxed_in": "r²SCAN", "starting_structure": "a calculated one from the Alexandria database"}, "values": {"plasma_frequency_eV": 8.04, "rms_fermi_velocity_1e5_m_per_s": 12.9, "resistivity_times_mean_free_path_1e-16_ohm_m2": 10.2, "lowest_plasma_frequency_eV": 7.76, "highest_plasma_frequency_eV": 8.28, "resistivity_times_mean_free_path_along_best_axis_1e-16_ohm_m2": 9.71, "resistivity_times_mean_free_path_along_worst_axis_1e-16_ohm_m2": 10.9}, "ground_state": {"method": "r²SCAN", "program": "dft", "energy_above_hull_meV_per_atom": 42, "magnetic_order": "none"}, "notes_on_the_results": {"notes": ["The plasma frequency is 8.28 eV along a, 8.07 along c and 7.76 along b, with a root mean square of 8.04. On their own k-mesh, these sums have 0.23 states per eV and atom at the Fermi level.", "The resistivity times λ is 9.71 × 10⁻¹⁶ Ω m² along a, 10.0 along c and 10.9 along b, with a harmonic mean of 10.2."]}, "run_times": {"this_property": ["r²SCAN single point with band energies, 23 runs (12 atoms, 240 k-points): from 12 s (bands at 77 k-points) to 70 s (bands at 1,003 k-points) on 16 vCPUs, summing to 13 min.", "BoltzTraP2, band interpolation and Boltzmann transport, 4 runs (12 atoms): from 11 s (6 bands, 77 irreducible k-points) to 23 s (7 bands, 1,272 irreducible k-points) on 4 vCPUs (AMD EPYC), summing to 58 s.", "BoltzTraP2, band interpolation and Boltzmann transport, 2 runs (12 atoms, 7 bands): 61 s (3,449 irreducible k-points) and 5.5 min (9,024 irreducible k-points) on 32 vCPUs (AMD EPYC).", "Together these used 6.9 vCPU-hours."]}}